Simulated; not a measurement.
{"formula": "Ba2VN3", "space_group": "Cmce", "property": "Seebeck coefficient against doping and temperature", "of": {"carriers": "electrons"}, "method": {"name": "Boltzmann equation at a constant relaxation time, on HSE06's bands with spin–orbit coupling, as our own script fitted them to its levels and r²SCAN's", "program": "The DFT code and BoltzTraP2 26.3.1", "known_error": "In our only tests with gaps over 1 eV in r²SCAN, on three oxides and TiCoSb, whose gaps reach 2.2 eV, it fell short of all 14 measured coefficients, typically by a third."}, "notes": ["BoltzTraP2 interpolated the bands from 117 k-points that symmetry leaves distinct, and misses further points near the edges by about 2 meV.", "Each mass is that of one parabolic band with as many electrons and the same conductivity or Seebeck coefficient.", "The values without an axis are for grains of all orientations side by side.", "While one sign of carrier conducts, the coefficient depends on how the relaxation time changes with energy, and not on its length. The second set of values has scattering in proportion to the density of states, which in doped crystals missed measurements by more, nearly always falling short, and sometimes had the wrong sign.", "The highest power factor is sought among the dopings of 10¹⁷ to 10²¹ per cm³ that give the coefficient the carriers' own sign, and leave the Fermi level within 0.5 eV of the gap.", "Doping only moves the Fermi level in the static crystal's bands, which is crude at 10²¹ per cm³. Phonon drag and polarons are left out, and whether the crystal can be so doped or so heated isn't calculated.", "The remaining notes are on the crystal's structure and ground state.", "The gap in r²SCAN is typically 20 to 30% too narrow, by our tests."], "caution": "The crystal's structure or ground state is in some doubt; see the notes after the results.", "values": {"net_doping_per_cm3": [1e+18, 1e+19, 1e+20, 1e+21], "seebeck_coefficient_microvolt_per_K": {"300 K": [-487, -292, -124, -44], "600 K": [-593, -396, -212, -86], "900 K": [-665, -467, -276, -122]}, "seebeck_coefficient_with_scattering_by_density_of_states_microvolt_per_K": {"300 K": [-426, -233, -72, 17], "600 K": [-517, -320, -134, -4], "900 K": [-577, -379, -187, -37]}, "seebeck_coefficient_by_axis_microvolt_per_K": {"a": {"300 K": [-489, -295, -127, -46], "600 K": [-598, -401, -216, -89], "900 K": [-669, -471, -280, -123]}, "b": {"300 K": [-480, -286, -121, -39], "600 K": [-592, -395, -212, -81], "900 K": [-665, -468, -277, -125]}, "c": {"300 K": [-478, -283, -110, -30], "600 K": [-569, -372, -184, -68], "900 K": [-638, -440, -250, -112]}}, "conductivity_over_relaxation_time_1e18_per_ohm_m_s": {"300 K": [0.042, 0.41, 3.9, 24], "600 K": [0.035, 0.35, 3.3, 21], "900 K": [0.028, 0.28, 2.6, 19]}, "conductivity_over_relaxation_time_by_axis_1e18_per_ohm_m_s": {"a": {"300 K": [0.094, 0.93, 8.8, 58], "600 K": [0.081, 0.8, 7.6, 52], "900 K": [0.066, 0.65, 6.3, 47]}, "b": {"300 K": [0.011, 0.11, 0.98, 6.4], "600 K": [0.009, 0.09, 0.84, 5.5], "900 K": [0.0071, 0.071, 0.68, 5.0]}, "c": {"300 K": [0.02, 0.2, 1.8, 6.7], "600 K": [0.015, 0.15, 1.3, 6.2], "900 K": [0.011, 0.1, 0.97, 5.8]}}, "fermi_level_above_the_conduction_band_bottom_eV": {"300 K": [-0.08, -0.02, 0.07, 0.25], "600 K": [-0.22, -0.1, 0.03, 0.23], "900 K": [-0.4, -0.22, -0.04, 0.2]}, "conductivity_mass_in_electron_masses": {"300 K": [0.67, 0.68, 0.73, 1.2], "600 K": [0.81, 0.81, 0.86, 1.3], "900 K": [1.0, 1.0, 1.1, 1.5]}, "seebeck_mass_in_electron_masses": {"300 K": [0.95, 0.96, 1.0, 1.5], "600 K": [1.1, 1.1, 1.1, 1.5], "900 K": [1.3, 1.3, 1.3, 1.5]}, "highest_power_factor_over_relaxation_time_1e10_W_per_m_K2_s": {"300 K": 5.9, "600 K": 17, "900 K": 29}, "doping_at_that_power_factor_per_cm3": {"300 K": 1e+20, "600 K": 4e+20, "900 K": 7e+20}, "seebeck_coefficient_at_that_power_factor_microvolt_per_K": {"300 K": -126, "600 K": -126, "900 K": -146}, "gap_of_these_bands_eV": 2.41}, "structure": {"cell": {"a": 5.885, "b": 11.576, "c": 12.998}, "sites": [["Ba", "8f", 0, 0.0558, 0.1456], ["Ba", "8f", 0, 0.1411, 0.5775], ["V", "8f", 0, 0.245, 0.3321], ["N", "8e", 0.25, 0.277, 0.25], ["N", "8f", 0, 0.0961, 0.3658], ["N", "8f", 0, 0.1665, 0.9426]], "relaxed_in": "r²SCAN", "starting_structure": "a calculated one from the Materials Project"}, "ground_state": {"method": "r²SCAN", "program": "dft", "energy_above_hull_meV_per_atom": 0, "magnetic_order": "none"}, "notes_on_the_results": {"notes": ["The bands are r²SCAN's, corrected by a fit to HSE06's own levels at 48 k-points. Near the edges the fit misses a point that is left out of it by about 8 meV, on average.", "The bands have a gap of 2.41 eV, against a gap of 1.78 eV in r²SCAN with spin–orbit coupling.", "Within 0.3 eV of their bottom, the conduction bands have minima at Γ (one valley) and at a point near k = (0, 0.69, 0) (2 valleys, 0.22 eV higher). Here k is in the reciprocal axes of the conventional cell. Near the valence band's top the fit misses one of HSE06's own levels by 33 meV. Near the conduction band's bottom the fit misses one of HSE06's own levels by 36 meV, so a valley there may be only the fit's, and the electrons' masses and coefficients may be well off. Valleys with a barrier of under 15 meV between them count as one.", "The remaining notes are on the crystal's structure and ground state.", "Learned potentials relaxed some other structures of this formula and put them higher, and DFT didn't calculate them, so one may still be lower."]}, "run_times": {"this_property": ["r²SCAN+SOC single point with band energies, 5 runs (24 atoms, 24 k-points): from 19 s (bands at 7 k-points) to 57 s (bands at 61 k-points) on 16 vCPUs (AMD EPYC), summing to 3.2 min.", "Gaussian-process model of a hybrid's correction to the bands, 4 runs: 2 to 4 s each on 4 vCPUs (AMD EPYC), summing to 12 s.", "HSE06+SOC single point with band energies, 6 runs (24 atoms, 12 k-points, light settings): from 81 s (bands at 6 k-points) to 98 s (bands at 9 k-points) on 32 vCPUs (AMD EPYC), summing to 8.9 min.", "BoltzTraP2, band interpolation and Boltzmann transport (24 atoms, 16 bands, 117 irreducible k-points): 5 s on 4 vCPUs (AMD EPYC).", "BoltzTraP2, band interpolation and search for valleys (24 atoms, 16 bands, 117 irreducible k-points): 2 s on 4 vCPUs (AMD EPYC).", "Together these used 5.6 vCPU-hours."]}}